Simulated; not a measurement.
{"formula": "Y6N5", "space_group": "C2/m", "property": "electric field gradients and quadrupole couplings", "method": {"name": "r²SCAN", "program": "dft", "known_error": "In our tests on 74 crystals, 83 quadrupole couplings of various elements lay typically 10% from the measured ones, and within 25% four times in five, though small ones can be far off."}, "notes": ["The gradients are for atoms at rest. Vzz is the tensor's principal value of largest size. A coupling is the size of eQVzz/h, for the isotope's tabulated quadrupole moment Q (Stone, IAEA, INDC(NDS)-0833, 2021). A site's number counts its element's sites in the structure's order."], "caution": "Some of these results are doubtful; see the notes after them.", "values": {"sites": {"Y1": {"Vzz_1e21_V_per_m2": 4.05, "asymmetry": 0.05}, "Y2": {"Vzz_1e21_V_per_m2": 4.41, "asymmetry": 0.11}, "N1": {"Vzz_1e21_V_per_m2": -1.01, "asymmetry": 0.75, "Vzz_axis": "towards a neighbouring Y", "isotope": "14N", "quadrupole_coupling_size_MHz": 0.497, "highest_NQR_line_MHz": 0.466}, "N2": {"Vzz_1e21_V_per_m2": 0.64, "asymmetry": 0.38, "Vzz_axis": "at 80° to its shortest bond (to Y)", "isotope": "14N", "quadrupole_coupling_size_MHz": 0.315, "highest_NQR_line_MHz": 0.266}, "N3": {"Vzz_1e21_V_per_m2": -0.41, "asymmetry": 0.23, "Vzz_axis": "at 56° to its shortest bond (to Y)", "isotope": "14N", "quadrupole_coupling_size_MHz": 0.205, "highest_NQR_line_MHz": 0.165}}}, "structure": {"cell": {"a": 6.032, "b": 10.429, "c": 6.03, "beta": 109.64}, "sites": [["Y", "4i", 0.2391, 0, 0.7615], ["Y", "8j", 0.2416, 0.1738, 0.2466], ["N", "2a", 0, 0, 0], ["N", "4g", 0, 0.3318, 0], ["N", "4h", 0, 0.1668, 0.5]], "relaxed_in": "r²SCAN", "starting_structure": "a calculated one from the Alexandria database"}, "ground_state": {"method": "r²SCAN", "program": "dft", "energy_above_hull_meV_per_atom": 10, "magnetic_order": "none"}, "notes_on_the_results": {"notes": ["By Löwdin's projections, N1's p orbital along the axis of Vzz holds 1.44 electrons, and the two across it 1.41 each on average; N2's p orbital along the axis of Vzz holds 1.41 electrons, and the two across it 1.43 each on average; N3's p orbital along the axis of Vzz holds 1.43 electrons, and the two across it 1.42 each on average. These counts move charge from anions to cations, so they compare only between sites with like neighbours, and to about 0.03 electron. In our tests an imbalance of under 0.2 electron followed the gradient poorly.", "At Y1 and Y2, a coarser mesh of k-points may change the gradient by up to a quarter, or by 0.04 × 10²¹ V/m² where it is small."]}, "run_times": {"this_property": ["r²SCAN single point with electric field gradients, 2 runs (11 atoms): 8 s (8×8×8 k-mesh) and 14 s (972 k-points) on 16 vCPUs (AMD EPYC).", "r²SCAN single point (11 atoms, 8×8×8 k-mesh): 10 s on 16 vCPUs (AMD EPYC).", "Together these used 8.5 vCPU-minutes."]}}